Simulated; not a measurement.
{"formula": "SrAu3Sn3", "space_group": "Pmmn", "property": "optical response and colour of a metal", "method": {"name": "r²SCAN", "program": "dft", "known_error": "In our tests on 21 metals, its reflectance near 633 nm missed the measured one by 4 percentage points in the median, but by 19 to 28 in copper, TiN and AuAl₂, and in an earlier test by 38 in VN."}, "notes": ["The spectrum is that of independent particles, without local fields or spin–orbit coupling. The free electrons' damping isn't calculated, but taken as 0.1 eV. The transitions between bands are smeared by 0.1 eV, and their lifetimes, which would smooth peaks and dips, are left out.", "A reflectance is a flat surface's at normal incidence, and the colour is that of its mirror reflection in daylight. They and ε are means over polarisations. The film is free-standing and has that mean ε, and the sunlight is AM1.5G. The sphere is far smaller than the wavelength, and a value for a range is a mean over photon energy.", "r²SCAN puts the filled d bands of Au too high, so any transitions from them begin too low, in a true metal by some tenths of an eV.", "The lowest plasmon is taken as the first energy at which ε₁ rises through zero with an ε₂ under 2, or under 5 if that zero is sharp. The strongest peak of energy loss can lie far higher. Over 8 eV ε₁ often grazes zero, so the plasmon can be many eV wide, and another zero could have counted. Its energy hasn't been tested against measurement."], "structure": {"origin_choice": 2, "cell": {"a": 4.725, "b": 7.505, "c": 9.514}, "sites": [["Sr", "2a", 0.25, 0.25, 0.2177], ["Au", "2b", 0.25, 0.75, 0.4205], ["Au", "4e", 0.25, 0.0314, 0.9127], ["Sn", "2b", 0.25, 0.75, 0.1133], ["Sn", "4e", 0.25, 0.0412, 0.6205]], "relaxed_in": "r²SCAN", "starting_structure": "a calculated one from the Open Quantum Materials Database"}, "values": {"unscreened_plasma_energy_of_free_electrons_eV": 3.85, "least_unscreened_plasma_energy_over_polarisations_eV": 3.39, "polarisation_of_plasmon_and_onset": "along a", "lowest_plasmon_eV": 11.98, "interband_onset_eV": null, "reflectance_percent": {"450 nm": 66, "550 nm": 63, "633 nm": 64, "650 nm": 65}, "permittivity_at_633_nm": {"ε1": -8.6, "ε2": 25}, "interband_ε2": {"0.5 eV": 83, "0.75 eV": 57, "1 eV": 48, "1.25 eV": 40, "1.5 eV": 36, "2 eV": 24, "3 eV": 12, "5 eV": 4.6}, "plasmonic_quality_−ε1/ε2_at_633_nm": 0.35, "colour_CIELAB": {"L*": 84, "a*": 2, "b*": -2, "C*": 3}, "sunlight_absorbed_by_an_opaque_piece_percent": 33, "daylight_through_a_10_nm_film_percent": 18, "width_of_hyperbolic_range_eV": 0.0, "absorption_of_a_small_sphere_in_water_um2_per_um3": {"400 to 700 nm": 13, "700 to 1350 nm": 3.7}, "mean_interband_ε2_from_800_to_2500_nm": 50}, "ground_state": {"method": "r²SCAN", "program": "dft", "energy_above_hull_meV_per_atom": 26, "magnetic_order": "none"}, "notes_on_the_results": {"notes": ["The free electrons' plasma energy is 3.85 eV (4.4 along a, 3.4 along b and 3.7 along c). The plasmon is given for light polarised along a, where the crystal conducts best. With the transitions between bands, the lowest plasmon lies at 11.98 eV, where that polarisation's ε₁ rises through zero and ε₂, with the free electrons' part, is 0.84.", "For light polarised along a, the ε₂ of the transitions between bands is already over 1 at 0.3 eV, the lowest energy that is looked at, so no onset is given. A clear window, in which it stays under 1 just above the plasmon, is looked for only where the plasmon lies under 5 eV.", "At 633 nm, by axis, ε is −10 + 23i along a, −0.44 + 26i along b and −15 + 26i along c. Depending on the polarisation, it reflects 66% along a, 58% along b and 70% along c, a contrast of 12 points.", "The absorption of a small sphere of it in water has no strong, clear peak between 0.5 and 5 eV, but rises to 115 μm² per μm³ by 5 eV. The sphere's plasmon needs ε₁ near −3.5 and a small ε₂.", "From 0.70 eV to 1.43 eV, ε₁ is negative for one polarisation and positive for another. But to count as hyperbolic it has to be larger in size than ε₂ in both, and no such range is 0.05 eV wide. Within that stretch it comes nearest at 1.24 eV, where ε is −8.9 + 35i along a, 6.8 + 36i along b and −16 + 52i along c."]}, "run_times": {"this_property": ["r²SCAN single point with independent-particle optics (14 atoms, 200 k-points, 100-point k-mesh for the optics, 214 bands, k·p interpolation between the k-points): 3.0 min on 4 vCPUs (Intel Xeon)."]}}